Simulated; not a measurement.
{"formula": "Na2TeO3", "space_group": "P2_1/c", "property": "refractive index and optical absorption", "method": {"name": "r²SCAN by independent particles, moved to HSE06's gap, without excitons, local fields, phonons or spin–orbit coupling", "program": "dft", "known_error": "In our tests on 54 crystals with direct gaps over 1.2 eV, it missed the refractive index measured below the gap by 3% on average, while Abbe numbers were about a quarter too high, and absorption near the edge was often only half the measured."}, "notes": ["Local fields, which are strong in a molecule or a molecular ion, would lower the index most along its bonds, and can halve the birefringence. If p, d or f levels of Te form a band edge, spin–orbit coupling mixes them, which can brighten a weak or forbidden transition, though not one that parity forbids, and can shrink the spread between polarisations.", "Coordinates of k are in the reciprocal axes of the conventional cell.", "The remaining notes are on the crystal's structure and ground state.", "The gap in r²SCAN is typically 20 to 30% too narrow, by our tests."], "caution": "The crystal's structure or ground state is in some doubt; see the notes after the results.", "values": {"refractive_index_at_long_wavelengths": 1.86, "electronic_permittivity": 3.45, "refractive_index_at_589_nm": 1.91, "refractive_index_at_589_nm_by_polarisation": {"at 40° from c": 1.81, "at 38° from a": 1.95, "along b": 1.96}, "birefringence_at_long_wavelengths": 0.134, "birefringence_at_589_nm": 0.151, "abbe_number": 24, "onset_of_direct_absorption_at_1_per_μm_eV": 4.49, "onset_above_band_gap_eV": 0.07, "onset_of_direct_absorption_at_10_per_μm_eV": 4.76, "direct_absorption_at_589_nm_per_μm": 0, "efficiency_of_an_ideal_solar_cell_0.5_μm_thick_by_direct_absorption_percent": 0.0}, "structure": {"cell": {"a": 4.937, "b": 10.231, "c": 6.84, "beta": 91.95}, "sites": [["Na", "4e", 0.2435, 0.2468, 0.4051], ["Na", "4e", 0.2549, 0.5866, 0.8589], ["Te", "4e", 0.2387, 0.5825, 0.3327], ["O", "4e", 0.14, 0.0954, 0.1501], ["O", "4e", 0.2511, 0.0631, 0.6645], ["O", "4e", 0.2719, 0.7164, 0.145]], "relaxed_in": "r²SCAN", "starting_structure": "a measured one from the Crystallography Open Database"}, "ground_state": {"method": "r²SCAN", "program": "dft", "energy_above_hull_meV_per_atom": 0, "magnetic_order": "none"}, "notes_on_the_results": {"notes": ["Every transition is moved up by 0.73 eV, which makes the least direct gap 4.47 eV, as in HSE06. The band gap in HSE06 is 4.42 eV, and without phonons nothing is absorbed between the two.", "The transition across r²SCAN's least direct gap, at a point near k = (0.5, 0, −0.13), is weak: its Kane energy 2|p|²/m is 0.24 eV, as a mean over polarisations. The first transition at that point whose mean Kane energy is 1 eV or more lies 0.07 eV higher.", "Some polarisation reaches 1 per μm at 4.48 eV, and at 4.67 eV all of them do, a spread of 0.19 eV. The first polarisation lies along b and the last at 45° from a, 90° apart.", "Up to 11 eV, the mean ε₂, smoothed, has peaks of 4.4 at 6.2 eV and 3.2 at 9.2 eV.", "The onsets share the error of HSE06's gap. In our tests on crystals other than halides to which it gave 4 to 6 eV, HSE06 missed 14 measured band gaps by 0.4 eV on average, nearly always too narrow, and 28 edges of absorption by as much, either way.", "The remaining notes are on the crystal's structure and ground state.", "Learned potentials relaxed some other structures of this formula and put them higher, and DFT didn't calculate them, so one may still be lower."]}, "run_times": {"this_property": ["HSE06 single point with band energies (24 atoms, 18 k-points, bands at 7 k-points): 34 s on 16 vCPUs (AMD EPYC).", "r²SCAN single point with independent-particle optics, 2 runs (24 atoms, 48 k-points): 32 s (1 k-point for the optics, 42 empty bands) and 16 min (74 empty bands) on 4 vCPUs (AMD EPYC).", "Together these used 75 vCPU-minutes."]}}